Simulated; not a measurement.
{"formula": "RbCaZnCl5", "space_group": "C2/c", "property": "band gap", "method": {"name": "HSE06, without phonons or spin–orbit coupling, but for the values that name the coupling", "program": "dft"}, "values": {"band_gap_eV": 6.23, "gap_type": "direct", "valence_top_at": "Γ", "conduction_bottom_at": "Γ", "least_direct_gap_eV": 6.23, "band_gap_with_spin_orbit_eV": 6.22}, "structure": {"cell": {"a": 8.867, "b": 11.939, "c": 9.561, "beta": 113.05}, "sites": [["Rb", "4e", 0, 0.3499, 0.25], ["Ca", "4a", 0, 0, 0], ["Zn", "4e", 0, 0.686, 0.25], ["Cl", "4e", 0, 0.0869, 0.25], ["Cl", "8f", 0.1157, 0.2094, 0.6209], ["Cl", "8f", 0.1808, 0.4244, 0.9357]], "relaxed_in": "r²SCAN+rVV10", "starting_structure": "a calculated one from the Alexandria database"}, "ground_state": {"method": "r²SCAN+rVV10", "program": "dft", "energy_above_hull_meV_per_atom": 17, "band_gap_eV": 5.34, "magnetic_order": "none"}, "notes_on_the_results": {"notes": ["The gap with spin–orbit coupling is HSE06's, less the 0.01 eV that the coupling takes from the gap in r²SCAN on this structure."], "on_the_method": {"known_error": "In our tests on 19 halides to which it gave over 6 eV, HSE06 was 2 eV narrower than the measured gap on average."}}, "run_times": {"this_property": ["HSE06 single point with band energies (16 atoms, 18 k-points, bands at 4 k-points): 25 s on 16 vCPUs (Intel Xeon).", "r²SCAN single point (16 atoms, 3×3×3 k-mesh): 10 s on 4 vCPUs (Intel Xeon).", "r²SCAN single point (16 atoms, 100 k-points): 9 s on 16 vCPUs (Intel Xeon).", "r²SCAN single point with band energies (16 atoms, 3×3×3 k-mesh, bands at 55 k-points): 30 s on 16 vCPUs (Intel Xeon).", "r²SCAN single point with band energies (16 atoms, 3×3×3 k-mesh, bands at 5 k-points): 15 s on 4 vCPUs (Intel Xeon).", "r²SCAN+SOC single point with band energies (16 atoms, 3×3×3 k-mesh, with a search for the band edges over many further k-points): 19 s on 16 vCPUs (Intel Xeon).", "Together these used 24 vCPU-minutes.", "Of these, the runs added for a study of the band edges with spin–orbit coupling (methods run: r²SCAN, r²SCAN+SOC) used 17 vCPU-minutes.", "A calculation may also rest on runs that weren't added for it."]}}